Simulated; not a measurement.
{"series": "Interstitial Ni at the 90° Shockley partial (single period) in diamond-cubic elements", "what_changes": "the host", "about": "These values are gathered from the members' own records, and the series may have further members that aren't given here. A pair of members is compared in the methods that have both. The methods disagree on it if two put it in opposite orders, each by more than any stated margin, and it's otherwise too close to tell if one is within that margin. Signs are counted likewise. A percentage is null where the mean size is within the margin. Agreement between methods doesn't show that they're right.", "quantities": [{"quantity": "the binding energy at the best place found, with the Fermi level at mid-gap unless a note says otherwise, in eV (positive for attraction)", "methods_and_checks": ["Plane-wave PAW DFT, on periodic arrays of dislocations 1 to 4 nm apart. r²SCAN relaxed the structures, and the other methods are single points. This kind of calculation missed its small check against measurements. In Si, r²SCAN binds neutral O 44% and neutral B 90% more strongly than measured, and neutral Au 53% more weakly, though measurements average over sites. A weaker check of sites, mostly against images of nitride alloys, passed with 9 of 10: in eight cases in GaN, AlN and diamond (four from one experiment) r²SCAN puts the solute on the observed side of the core, as its size alone would, and in GaN it picks the dislocation that gathers more Al, but not the one that gathers more Mg. Binding energies in other hosts, and the charge levels, are unchecked."], "members": [{"member": "Si", "note": "Its record lists doubts.", "r²SCAN": 0.66, "HSE06": 0.61, "dielectric-dependent r²SCAN hybrid": 0.66}, {"member": "Ge", "note": "Its record lists doubts.", "r²SCAN": 0.73, "HSE06": 0.65, "dielectric-dependent r²SCAN hybrid": 0.73}], "agreement": {"margin": 0.03, "all methods": {"on_each_member's_sign": {"agree": 2, "disagree": 0}, "on_each_pair's_order": {"agree": 1, "disagree": 0}}, "HSE06 against r²SCAN": {"on_each_member's_sign": {"agree": 2, "disagree": 0}, "on_each_pair's_order": {"agree": 1, "disagree": 0}, "mean_difference": -0.065, "mean_absolute_difference_as_percent_of_the_mean_size": 9.4, "mean_absolute_difference_in_changes_between_members_as_percent_of_their_mean_size": 42.9}, "dielectric-dependent r²SCAN hybrid against r²SCAN": {"on_each_member's_sign": {"agree": 2, "disagree": 0}, "on_each_pair's_order": {"agree": 1, "disagree": 0}, "mean_difference": 0.0, "mean_absolute_difference_as_percent_of_the_mean_size": 0.0, "mean_absolute_difference_in_changes_between_members_as_percent_of_their_mean_size": 0.0}}}]}